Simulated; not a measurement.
{"formula": "K2SiH5F", "space_group": "I4mm", "property": "effective masses", "method": {"name": "r²SCAN without spin–orbit coupling or phonons, as the bare bands' conductivity masses, averaged over each edge's carriers at 300 K", "program": "The DFT code and BoltzTraP2 26.3.1", "known_error": "In our tests against HSE06 with spin–orbit coupling, r²SCAN's mean masses were 8% off for the electrons of 12 semiconductors and 13% off for the holes of nine, which were mostly too light."}, "notes": ["A carrier's mass is the harmonic mean over directions.", "The distance to the next band is the least at one k-point, among the states within 0.1 eV of the edge.", "Coordinates of k are in the reciprocal axes of the conventional cell.", "The remaining notes are on the crystal's structure and ground state.", "The gap in r²SCAN is typically 20 to 30% too narrow, by our tests."], "values": {"electron_mass_mₑ": 0.59, "electron_masses_by_direction_mₑ": {"in the ab plane": 0.58, "along c": 0.6}, "electron_density_of_states_mass_mₑ": 0.58, "effective_density_of_conduction_states_at_300_K_per_cm3": 1.1e+19, "conduction_bottom_at": "Γ", "distance_to_the_next_conduction_band_eV": 3.03, "hole_mass_mₑ": 1.4, "hole_masses_by_direction_mₑ": {"in the ab plane": 1.1, "along c": 2.6}, "hole_density_of_states_mass_mₑ": 1.4, "effective_density_of_valence_states_at_300_K_per_cm3": 4.2e+19, "valence_top_at": "zone-boundary point k = (0, 0, 1)", "distance_to_the_next_valence_band_eV": 2.09}, "structure": {"cell": {"a": 5.488, "c": 7.984}, "sites": [["K", "4b", 0, 0.5, 0], ["Si", "2a", 0, 0, 0.2398], ["H", "2a", 0, 0, 0.042], ["H", "8c", 0.2044, 0.2044, 0.2428], ["F", "2a", 0, 0, 0.463]], "relaxed_in": "r²SCAN", "starting_structure": "a calculated one from the Alexandria database"}, "ground_state": {"method": "r²SCAN", "program": "dft", "energy_above_hull_meV_per_atom": 0, "magnetic_order": "none"}, "run_times": {"this_property": ["r²SCAN single point with band energies, 3 runs (9 atoms, 75 k-points): from 5 s (bands at 50 k-points) to 8 s (bands at 130 k-points) on 4 vCPUs (AMD EPYC), summing to 18 s.", "r²SCAN single point with band energies, 2 runs (9 atoms, 75 k-points, bands at 320 k-points): 4 to 7 s each on 16 vCPUs.", "BoltzTraP2, band interpolation and Boltzmann transport (9 atoms, 2 bands, 247 irreducible k-points): 3 s on 4 vCPUs (Intel Xeon).", "Together these used 4.3 vCPU-minutes."]}}